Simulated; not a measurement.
{"molecule": "SnOBr2", "what": "The cross section and rate for the ionisation of dibromooxotin by electrons, with its polarisability, in the gas", "formula": "Br2OSn", "about": "Each species is calculated as one molecule in vacuum, in its lowest form found. Molecules are chosen to fill series, and some have never been made.", "series": ["The ions of MOBr2, in the gas", "The ions of Sn(O)X2, in the gas", "The ions of SnOBrₙ, in the gas"], "method": {"structure": "The lowest form found of the neutral, a singlet, from starts that the learned potential OrbMol-v2 proposed. It was relaxed in ωB97X-D3(BJ), in PySCF.", "cross_section": "The binary-encounter-Bethe (BEB) model of Kim and Rudd (Phys. Rev. A 50, 3954), a formula with no fitted constant, on the binding and kinetic energies of Hartree–Fock orbitals from PySCF 2.15.1. Those are in def2-TZVP. The level with the largest share (92%) of the orbital that ωB97X-D3(BJ)'s ion lacks is moved to ωB97M-V's vertical ionisation energy, as is any that lies above that, and the others keep Hartree–Fock's energies, which are often too deep. The rates depend strongly on those levels, so they're rougher than the peak. It's the total over all the ions that a collision gives, but leaves out excitation followed by autoionisation. Orbitals of like energies are listed together. Atoms beyond Ne have that basis uncontracted, and SBKJC core potentials, after Huo and Kim (Chem. Phys. Lett. 319, 576). Ionisation from those cores is left out.", "on_G₀W₀'s_levels": "The same sum, on ωB97X-D3(BJ)'s orbitals in that basis, with their binding energies from PySCF's G₀W₀ (density-fitted, by analytic continuation), and with no level moved. Each estimates a band of the photoelectron spectrum, without spin–orbit coupling, though beyond about 20 eV a real band often breaks up into satellites. Levels that DFT puts deeper than 40 eV only keep DFT's energies, and are marked so. A level's make-up is Löwdin's, in the free atoms' orbitals.", "dipole_and_polarisability": "ωB97M-V without its VV10 term, in PySCF, with all electrons in x2c-TZVPPall and diffuse functions. The polarisability is the electronic part alone, from the dipole in small static fields."}, "checks_against_measurements": ["On 13 measured peak cross sections of main-group molecules (etchants, CO2 and halides of Si, Ga, Ge and Sn), BEB on Hartree–Fock's levels is off by a mean of 1.54 Å² (20.6%), and it misses the limits that were set beforehand (20% in values, 50% in their differences, and 85% of those with the right sign). Its mean signed error is -9.8%, and its largest is 3.71 Å². Its differences between related molecules are 38% off, and 10 of the 11 that are clearly not zero have the right sign. On those 13, BEB on G₀W₀'s levels is off by 22.7%, and misses the limits too. On 7 more (alcohols, oxides of nitrogen and C2H2), which are too few to judge, the two are off by 12.5% and 20.6%, or 16.1% and 19.5% with a rough value for SiMe4.", "The rates, and the cross sections away from the peak, aren't checked.", "On 240 measured photoelectron bands up to 20 eV, of 50 small closed-shell molecules with no metal (matched in order), G₀W₀ is off by a mean of 0.24 eV (1.6%) and at most 1.0 eV, which passes the limit of 3% that was set beforehand. On 58 measured first bands of closed shells, many with heavy atoms, G₀W₀ is off by a mean of 0.15 eV (1.3%) and at most 0.5 eV, which passes the limit of 3% that was set beforehand. Radicals' aren't checked.", "On 16 measured polarisabilities (of hydrides, halides, three metallocenes and OsO4), ωB97M-V is off by a mean of 0.31 Å³ (3.6%), which passes the limit of 6% that was set beforehand, as do its trends. It had no case like this one, so this counts as unchecked."], "vertical_ionisation_energy_eV": {"ωB97M-V": 9.91, "PBE0-D3(BJ)": 9.83, "r²SCAN-D4": 9.92, "B2GP-PLYP-D3(BJ)": 10.13, "CCSD(T)": 10.15}, "Hartree–Fock_orbitals_[binding_eV,kinetic_eV,electrons]": [[11.8, 48.0, 2], [11.9, 51.8, 2, "moved to the ionisation energy"], [12.1, 34.3, 2], [12.2, 19.0, 2], [12.5, 17.8, 2], [13.2, 20.0, 2], [13.4, 25.8, 2], [14.2, 21.7, 2], [17.5, 18.1, 2], [29.1, 13.2, 4], [32.7, 73.7, 2], [558.6, 794.8, 2]], "BEB_cross_section_Å²": {"10 eV": 0.00885, "12 eV": 0.224, "15 eV": 1.83, "20 eV": 4.92, "30 eV": 8.76, "50 eV": 11.7, "70 eV": 12.1, "100 eV": 11.6, "200 eV": 8.95, "500 eV": 5.14, "1000 eV": 3.08}, "its_peak": {"eV": 68, "Å²": 12.1}, "BEB_rate_coefficient_for_Maxwellian_electrons_m³_per_s": {"kT = 2 eV": {"value": 2.5e-16, "with_the_methods'_highest_and_lowest_ionisation_energies": [2.4e-16, 2.6e-16]}, "kT = 3 eV": {"value": 2.4e-15, "with_the_methods'_highest_and_lowest_ionisation_energies": [2.3e-15, 2.4e-15]}, "kT = 5 eV": {"value": 1.7e-14, "with_the_methods'_highest_and_lowest_ionisation_energies": [1.6e-14, 1.7e-14]}, "kT = 10 eV": {"value": 8.8e-14, "with_the_methods'_highest_and_lowest_ionisation_energies": [8.7e-14, 8.8e-14]}}, "on_G₀W₀'s_levels": {"G₀W₀_levels_[binding_eV,kinetic_eV,electrons,make-up]": [[10.4, 52.2, 4, "82% O 2p"], [11.5, 19.1, 2, "99% Br 4p"], [11.5, 35.3, 2, "57% Br 4p, 38% O 2p"], [11.8, 18.0, 2, "99% Br 4p"], [12.5, 18.2, 2, "76% Br 4p"], [12.6, 28.2, 2, "61% Br 4p, 26% O 2p"], [13.4, 19.0, 2, "74% Br 4p"], [16.4, 18.6, 2, "43% Br 4p, 33% Sn 5s"], [24.8, 13.6, 2, "90% Br 4s"], [25.2, 15.2, 2, "82% Br 4s"], [27.1, 71.7, 2, "79% O 2s"], [522.4, 794.0, 2, "100% O 1s", "DFT's"]], "BEB_cross_section_Å²": {"12 eV": 0.4, "15 eV": 2.51, "20 eV": 5.91, "30 eV": 10.1, "50 eV": 13.1, "70 eV": 13.4, "100 eV": 12.7, "200 eV": 9.75, "500 eV": 5.56, "1000 eV": 3.32}, "its_peak": {"eV": 66, "Å²": 13.5}, "BEB_rate_coefficient_for_Maxwellian_electrons_m³_per_s": {"kT = 2 eV": 3.4e-16, "kT = 3 eV": 3.1e-15, "kT = 5 eV": 2e-14, "kT = 10 eV": 1e-13}, "agreement": "Its first level, at 10.30 eV, is 4% above ωB97M-V's vertical ionisation energy without its spin–orbit shift. Its peak is 11% above that on Hartree–Fock's levels, and its rate at kT = 3 eV is 29% above theirs."}, "in_ωB97M-V": {"dipole_moment_D": 3.09, "mean_polarisability_Å³": 12.8}, "atoms_in_ωB97X-D3(BJ)_Å": "Sn 0.000 0.000 0.000; O 0.479 -1.105 -1.350; Br -0.125 2.418 -0.047; Br -0.655 -0.611 2.249", "run_times": ["ωB97X-D3(BJ) relaxations of a neutral species, with its vibrations, and its single points in four functionals and with spin–orbit coupling, and its ions at that structure, its Hartree–Fock orbitals and its dipole in small fields, in PySCF (4 atoms): 633 s on 4 vCPUs (AMD EPYC).", "ωB97X-D3(BJ) single points of a neutral and its cation, with the neutral's Hartree–Fock orbitals and G0W0 levels, in PySCF (4 atoms): 64 s on 4 vCPUs (Intel Xeon)."]}